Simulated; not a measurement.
{"formula": "Ca3AgAu3", "space_group": "Imm2", "property": "electric field gradients and quadrupole couplings", "method": {"name": "r²SCAN", "program": "dft", "known_error": "These runs use's own PAW data, which differ from the ground state's."}, "notes": ["The gradients are for atoms at rest. Vzz is the tensor's principal value of largest size. A coupling is the size of eQVzz/h, for the isotope's tabulated quadrupole moment Q (Stone, IAEA, INDC(NDS)-0833, 2021). A site's number counts its element's sites in the structure's order.", "Spin–orbit coupling is left out, which can move the gradients at and beside Au. In our tests it moved some heavy elements' by next to nothing, and Bi's in Bi₂Se₃ by over half."], "caution": "Some of these results are doubtful; see the notes after them.", "structure": {"cell": {"a": 3.904, "b": 4.437, "c": 19.895}, "sites": [["Ca", "2a", 0, 0, 0], ["Ca", "2a", 0, 0, 0.3779], ["Ca", "2b", 0, 0.5, 0.1814], ["Ag", "2b", 0, 0.5, 0.7561], ["Au", "2a", 0, 0, 0.5335], ["Au", "2a", 0, 0, 0.8415], ["Au", "2b", 0, 0.5, 0.6207]], "relaxed_in": "r²SCAN", "starting_structure": "a calculated one from the Alexandria database"}, "values": {"sites": {"Ca1": {"Vzz_1e21_V_per_m2": -0.47, "asymmetry": 0.56, "isotope": "43Ca", "quadrupole_coupling_size_MHz": 0.465, "highest_NQR_line_MHz": 0.097}, "Ca2": {"Vzz_1e21_V_per_m2": -0.38, "asymmetry": 0.6, "isotope": "43Ca", "quadrupole_coupling_size_MHz": 0.379, "highest_NQR_line_MHz": 0.078}, "Ca3": {"Vzz_1e21_V_per_m2": 1.39, "asymmetry": 0.18, "isotope": "43Ca", "quadrupole_coupling_size_MHz": 1.37, "highest_NQR_line_MHz": 0.293}, "Ag": {"Vzz_1e21_V_per_m2": 8.25, "asymmetry": 0.69}, "Au1": {"Vzz_1e21_V_per_m2": 21.3, "asymmetry": 0.11, "Vzz_axis": "along a", "isotope": "197Au", "quadrupole_coupling_size_MHz": 282, "highest_NQR_line_MHz": 141}, "Au2": {"Vzz_1e21_V_per_m2": 19.5, "asymmetry": 0.26, "Vzz_axis": "along a", "isotope": "197Au", "quadrupole_coupling_size_MHz": 258, "highest_NQR_line_MHz": 130}, "Au3": {"Vzz_1e21_V_per_m2": 21.1, "asymmetry": 0.55, "Vzz_axis": "along a", "isotope": "197Au", "quadrupole_coupling_size_MHz": 280, "highest_NQR_line_MHz": 147}}}, "ground_state": {"method": "r²SCAN", "program": "dft", "energy_above_hull_meV_per_atom": 41, "magnetic_order": "none"}, "notes_on_the_results": {"notes": ["By Löwdin's projections in the DFT code, Au1's d orbitals hold 9.72 electrons, and dxy + dx²−y² − (dxz + dyz)/2 − dz² is −0.02, with z along the axis of Vzz; Au2's d orbitals hold 9.73 electrons, and dxy + dx²−y² − (dxz + dyz)/2 − dz² is −0.02, with z along the axis of Vzz; Au3's d orbitals hold 9.74 electrons, and dxy + dx²−y² − (dxz + dyz)/2 − dz² is −0.01, with z along the axis of Vzz. These counts move charge from anions to cations, so they compare only between sites with like neighbours, and to about 0.03 electron. A positive imbalance makes Vzz more positive, but uneven p orbitals, which aren't counted, often outweigh it.", "The gradient at Au1, Au2 and Au3 is less sure than the known error says. Those of linear gold(I) were 11 to 38% too small, and those of square-planar gold(III) up to 1.9 mm/s off, most of all where the measured one is near zero.", "At Ca1, Ca2, Ca3 and Ag, a coarser mesh of k-points may change the gradient by up to a quarter, or by 0.04 × 10²¹ V/m² where it is small."]}, "run_times": {"this_property": ["r²SCAN single point with electric field gradients (7 atoms, 2,352 k-points): 2.8 min on 4 vCPUs (Intel Xeon).", "r²SCAN single point with electric field gradients on a coarser k-mesh as a check (7 atoms, 1,296 k-points): 2.2 min on 4 vCPUs (Intel Xeon).", "r²SCAN single point (7 atoms, 560 k-points): 47 s on 4 vCPUs (AMD EPYC).", "Together these used 23 vCPU-minutes."]}}